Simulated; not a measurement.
{"formula": "CdSc2S4", "space_group": "Fd-3m", "property": "each d shell's own U and V, and the gap and moments with them", "method": {"name": "linear response for U and V in r²SCAN, starting from the crystal as relaxed in r²SCAN", "program": "dft", "settings": {"element": "Sc"}, "run_in": "r²SCAN+U+V", "as_run": ["The DFT code calculated U and V by linear response in r²SCAN, without spin and with no atom moved, and repeated that until they were self-consistent."], "by_quantity": ["band gap: r²SCAN with its own U and V"], "in_general": "U, the repulsion within a d shell, and V, that with the ligands' p shells, come from their occupations' response to shifted levels, self-consistently in r²SCAN, on the ground state's structure and magnetic order. A U belongs to its functional and orbitals, here the 2+ ions'. Gaps missed measured ones by 0.4 eV on average in chlorides, bromides and chalcogenides, and 1 in oxides. MnF₂'s is over 3 eV too narrow. The DFT code calculates the states, their responses and each U and V. Our own scripts take means, gaps and orbitals' shares from its outputs, and the middle of any V that it gives only as a range.", "caveats": ["U and V are calculated, but the orbitals on which they act were chosen here partly for giving gaps nearer to some measured ones, perhaps including this crystal's."]}, "notes": ["The DFT code calculated U and V by linear response in r²SCAN, without spin and with no atom moved, and repeated that until they were self-consistent."], "values": {"mean_U_by_linear_response_in_r²SCAN_in_eV": 4.27, "mean_V_to_the_ligands_by_linear_response_in_r²SCAN_in_eV": 0.39, "band_gap_by_r²SCAN+U+V_in_eV": 2.09, "band_gap_by_r²SCAN+U_with_its_own_U_and_no_V_in_eV": 2.08, "largest_moment_of_an_atom_by_r²SCAN+U+V_in_μB": 0}, "structure": {"origin_choice": 2, "cell": {"a": 10.774}, "sites": [["Cd", "8a", 0.125, 0.125, 0.125], ["Sc", "16d", 0.5, 0.5, 0.5], ["S", "32e", 0.2603, 0.2603, 0.2603]], "relaxed_in": "r²SCAN", "starting_structure": "a calculated one from the Materials Project"}, "notes_on_the_results": {"notes": ["U: Sc 4.27 eV. V: Sc–S 0.39 eV at 2.59 Å.", "Raising the d levels of one Sc atom drives electrons out of its shell at 0.245 per eV with the potential held, and at 0.122 once the other electrons have responded. U is roughly the difference of those two rates' reciprocals.", "Occupations of the natural d orbitals, out of 1: Sc, 1.08 electrons, 0.20 × 2, 0.04 × 3 of each spin.", "Band gap: U and V give 2.09 eV, the same U alone gives 2.08 eV, and plain r²SCAN gives 1.34 eV.", "Within 0.3 eV of the k-mesh's band edges, the valence band is 97% S p, and the conduction band 46% Sc d and 52% other orbitals. Here d is counted on the 2+ ions' orbitals, and the other orbitals are all the rest, such as s bands and the other cations' empty shells."]}, "run_times": {"this_calculation": ["r²SCAN+U+V self-consistent Hubbard parameters by DFPT with ground states and bands (14 atoms, 2×2×2 k-mesh, 4-point q-mesh): 2.9 min on 4 vCPUs (AMD EPYC)."]}}